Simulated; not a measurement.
{"formula": "C4H8N10O2", "space_group": "P-1", "property": "Bader charges", "method": {"name": "r²SCAN+rVV10, with Bader's analysis of the density", "program": "our DFT code", "known_error": "In our tests on over 100 crystals, our DFT code's and VASP's mean charges of an element differed by 0.01 e in the median, and by about 0.3 e at most, in perchlorates, where our DFT code's match a calculation with all the electrons."}, "notes": ["Sites are numbered by element in the order of the structure's list, and are given only where an element's atoms differ by 0.05 e or more.", "A Bader charge is not an oxidation state: in a salt it's usually smaller, and in an alloy it also counts how the atoms share the space.", "Our own script averages the atoms' charges, and gives any maximum of the density on a bond between two like atoms of a non-metal or metalloid to those atoms.", "The remaining notes are on the crystal's structure and ground state.", "In a crystal of molecules, the gap in r²SCAN+rVV10 was typically 35 to 45% narrower than by G₀W₀ in our tests."], "values": {"mean_charges_e": {"C": 1.47, "H": 0.43, "O": -1.27, "N": -0.67}, "charges_of_unlike_sites_e": {"C1": 1.04, "C2": 1.94, "C3": 1.02, "C4": 1.86, "H1": 0.22, "H2": 0.45, "H3": 0.44, "H4": 0.2, "H5": 0.56, "H6": 0.51, "H7": 0.51, "H8": 0.51, "N1": -0.89, "N2": -0.78, "N3": 0.0, "N4": -0.9, "N5": -0.76, "N6": -0.03, "N7": -0.88, "N8": -0.85, "N9": -0.82, "N10": -0.82}, "mean_basin_volumes_Å3": {"C": 6.4, "H": 3.3, "O": 17.5, "N": 12.6}}, "structure": {"cell": {"a": 7.413, "b": 8.191, "c": 8.296, "alpha": 63.01, "beta": 72.63, "gamma": 82.6}, "sites": [["C", "2i", 0.022, 0.1757, 0.1916], ["C", "2i", 0.1247, 0.7576, 0.5636], ["C", "2i", 0.3343, 0.7688, 0.019], ["C", "2i", 0.4624, 0.696, 0.7784], ["H", "2i", 0.1094, 0.1918, 0.0548], ["H", "2i", 0.1613, 0.173, 0.7169], ["H", "2i", 0.1558, 0.3965, 0.6448], ["H", "2i", 0.2506, 0.7606, 0.1539], ["H", "2i", 0.2996, 1.0025, 0.4346], ["H", "2i", 0.4351, 0.3823, 0.7227], ["H", "2i", 0.4392, 0.1524, 0.786], ["H", "2i", 0.4593, 0.3071, 0.5582], ["O", "2i", 0.1745, 0.6793, 0.462], ["O", "2i", 0.4961, 0.6071, 0.6839], ["N", "2i", 0.0169, 0.2991, 0.2635], ["N", "2i", 0.1022, 0.9528, 0.6939], ["N", "2i", 0.118, 0.4552, 0.1915], ["N", "2i", 0.1894, 0.9142, 0.5447], ["N", "2i", 0.193, 0.2758, 0.7423], ["N", "2i", 0.2308, 0.4826, 0.0352], ["N", "2i", 0.3332, 0.6377, 0.9587], ["N", "2i", 0.3969, 0.2802, 0.6982], ["N", "2i", 0.4536, 0.8973, 0.8895], ["N", "2i", 0.466, 0.1449, 0.2606]], "relaxed_in": "r²SCAN+rVV10", "starting_structure": "a measured one from the Crystallography Open Database"}, "ground_state": {"method": "r²SCAN+rVV10", "program": "our DFT code", "energy_above_hull_meV_per_atom": 317, "magnetic_order": "none"}, "notes_on_the_results": {"notes": ["The remaining notes are on the crystal's structure and ground state.", "Its volume ends 5% smaller than in the measured structure from which it began. The calculation leaves out thermal and zero-point expansion."]}, "run_times": {"this_property": ["Our DFT code, r²SCAN+rVV10 single point with Bader charges (48 atoms, 100 k-points): 18 s on 16 vCPUs (AMD EPYC)."]}}